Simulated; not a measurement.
{"formula": "Y3NbAl8", "space_group": "R3m", "property": "relaxed structure and formation energy", "method": {"name": "r²SCAN", "program": "dft", "known_error": "On alloys and other crystals with few anions or none in our tests, it missed measured formation enthalpies by 0.05 eV per atom and volumes by 1.5% on average. Its competing phases and elements may have used any of our builds. Put on one zero, their energies agreed within 0.13 meV per atom in nine of ten, but about one magnetic run in fifty ended in another state."}, "notes": ["A learned potential took the relaxation's first steps, and DFT finished it. No distortion of lower symmetry was looked for, except any that an order of spins or orbitals brings, so the crystal may be unstable against one.", "The hull is built from a list of measured and predicted phases of these elements, in the same method. Most of those were relaxed by a learned potential and then loosely by DFT, which in a few left the potential's cell as it was.", "In our tests the cohesive energies of 22 transition metals missed by 0.4 eV per atom on average, and a compound carries its elements' errors in proportion.", "The states at the Fermi level are averaged over about 0.1 eV.", "A label such as Y1 counts that element's sites, in the structure's order.", "The formation energy is relative to hcp Y (ferromagnetic in r²SCAN, unlike the real metal; the moments lower that metal by about 40 meV per Y atom), bcc Nb and fcc Al.", "Our list of phases has no other structure of this formula, so none was compared."], "values": {"formation_energy_eV_per_atom": -0.488, "energy_above_hull_meV_per_atom": 61, "cohesive_energy_eV_per_atom": 4.45, "band_gap_eV": 0.0, "states_at_fermi_level_per_eV_per_atom": 0.39, "unenhanced_sommerfeld_coefficient_mJ_per_K2_per_mol_of_atoms": 0.91, "density_g_per_cm3": 4.2, "volume_Å3_per_atom": 18.96, "magnetic_order": "none", "dimensions_of_bonding": 3, "is_polar": true, "nearest_neighbours_Å": {"Al–Al": 2.66, "Y–Al": 3.1, "Nb–Al": 3.13}, "neighbours": {"Y1": "12 Al (3 at 3.10, 6 at 3.17 and 3 at 3.18 Å), 3 Nb at 3.32 Å and 1 Y at 3.37 Å", "Y2": "12 Al (3 at 3.19, 6 at 3.22 and 3 at 3.26 Å) and 4 Y (3 at 3.35 and 1 at 3.37 Å)", "Y3": "12 Al (9 at 3.19 and 3 at 3.31 Å), 1 Nb at 3.28 Å and 3 Y at 3.35 Å", "Nb": "12 Al (3 at 3.13, 6 at 3.15 and 3 at 3.18 Å) and 4 Y (1 at 3.28 and 3 at 3.32 Å)", "Al1": "6 Al (3 at 2.66 and 3 at 2.68 Å), 3 Y at 3.18 Å and 3 Nb at 3.18 Å [icosahedron]", "Al2": "6 Al (3 at 2.77 and 3 at 2.78 Å) and 6 Y at 3.19 Å [icosahedron]", "Al3": "6 Al at 2.66 to 2.77 Å, 4 Y (1 at 3.10, 2 at 3.19 and 1 at 3.26 Å) and 2 Nb at 3.15 Å [icosahedron]", "Al4": "6 Al at 2.68 to 2.78 Å, 1 Nb at 3.13 Å and 5 Y (2 at 3.17, 2 at 3.22 and 1 at 3.31 Å) [icosahedron]"}, "lowest_mixture_of_other_formulas": [{"formula": "YAl2", "space_group": "Fd-3m", "share_of_atoms": 0.688, "formation_energy_eV_per_atom": -0.581, "structure_is_from": "the Materials Project"}, {"formula": "NbAl3", "space_group": "I4/mmm", "share_of_atoms": 0.167, "formation_energy_eV_per_atom": -0.481, "structure_is_from": "the Materials Project"}, {"formula": "YNb2Al4", "space_group": "I4/mmm", "share_of_atoms": 0.146, "formation_energy_eV_per_atom": -0.478, "structure_is_from": "Alexandria"}], "energy_above_that_mixture_meV_per_atom": 61}, "structure": {"cell": {"a": 5.432, "c": 26.72}, "sites": [["Y", "3a", 0, 0, 0], ["Y", "3a", 0, 0, 0.1261], ["Y", "3a", 0, 0, 0.5034], ["Nb", "3a", 0, 0, 0.6262], ["Al", "3a", 0, 0, 0.3136], ["Al", "3a", 0, 0, 0.8141], ["Al", "9b", 0.1662, 0.8338, 0.8997], ["Al", "9b", 0.1676, 0.8324, 0.3945]], "relaxed_in": "r²SCAN", "before_relaxation": {"source": "a calculated one from the Alexandria database", "space_group": "R3m", "cell": {"a": 5.45, "c": 26.793}, "sites": [["Y", "3a", 0, 0, 0], ["Y", "3a", 0, 0, 0.126], ["Y", "3a", 0, 0, 0.5033], ["Nb", "3a", 0, 0, 0.626], ["Al", "3a", 0, 0, 0.3135], ["Al", "3a", 0, 0, 0.814], ["Al", "9b", 0.1663, 0.8337, 0.8996], ["Al", "9b", 0.1676, 0.8324, 0.3944]]}}, "notes_on_the_results": {"notes": ["No lower state came from starting with parallel or opposed spins."]}, "run_times": {"relaxation_and_ground_state": ["The learned potential PET-MAD, first guess at the structure, which DFT may not use (12 atoms): 13 s on 4 vCPUs (Intel Xeon).", "r²SCAN single point, 7 runs (12 atoms): from 11 s (200 k-points, light settings) to 25 s (196 k-points, spin-polarised, light settings) on 4 vCPUs (AMD EPYC), summing to 2.1 min.", "r²SCAN single point, 3 runs (24 atoms, spin-polarised, light settings): from 14 s (98 k-points) to 23 s (100 k-points) on 16 vCPUs (AMD EPYC), summing to 59 s.", "r²SCAN relaxation (12 atoms, 196 k-points, 5 steps): 10 s on 16 vCPUs (AMD EPYC).", "r²SCAN single point with band energies (12 atoms, 196 k-points, bands at 98 k-points): 10 s on 16 vCPUs (AMD EPYC).", "Together these used 30 vCPU-minutes."]}}